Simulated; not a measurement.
{"formula": "CaF2", "space_group": "Fm-3m", "property": "the elastic constants, and the bulk, shear and Young's moduli, in a hybrid", "method": {"name": "small strains in a hybrid, starting from the crystal as relaxed in r²SCANh", "program": "dft", "run_in": "r²SCANh", "as_run": ["The DFT code strained the relaxed crystal in r²SCANh. Its stresses are corrected for a coarse k-mesh by runs of r²SCAN."], "in_general": "The crystal is strained slightly along each independent direction, in the hybrid that relaxed it and its own magnetic order. Each cell's atoms are relaxed on a coarse k-mesh, and r²SCAN's change of stress on a fine one corrects for that, except in a magnetic or correlated insulator, or where a strain nearly closes r²SCAN's gap. The moduli are Hill's means at 0 K. The DFT code relaxes the crystal and each strained cell's atoms, and gives the stresses. Our own scripts combine them and fit the constants."}, "notes": ["The DFT code strained the relaxed crystal in r²SCANh. Its stresses are corrected for a coarse k-mesh by runs of r²SCAN."], "structure": {"cell": {"a": 5.433}, "sites": [["Ca", "4a", 0, 0, 0], ["F", "8c", 0.25, 0.25, 0.25]], "relaxed_in": "r²SCANh", "starting_structure": "a measured one from the Crystallography Open Database"}, "values": {"bulk_modulus_in_GPa": 90, "shear_modulus_in_GPa": 45, "Young's_modulus_in_GPa": 116}, "notes_on_the_results": {"notes": ["Elastic constants in GPa (atoms relaxed under strains of about 1%): C₁₁ = 174, C₁₂ = 48.9, C₄₄ = 36.0.", "A polycrystal, by Hill's mean: bulk modulus 90.5 GPa, shear modulus 44.9 GPa, Young's modulus 116 GPa, Poisson's ratio 0.29.", "Held at the hybrid's lattice and not its own, and with its atoms relaxed, r²SCAN gives a bulk modulus of 91.1 GPa and a shear modulus of 44.6 GPa."]}, "run_times": {"this_calculation": ["r²SCAN relaxation in a fixed cell for the elastic constants, 3 runs (3 atoms, 432 k-points): from 1 s (1 step) to 3 s (3 steps) on 4 vCPUs (AMD EPYC), summing to 7 s.", "r²SCANh relaxation in a fixed cell for the elastic constants, 2 runs (3 atoms, 4×4×4 k-mesh, 1 step): 3 to 4 s each on 16 vCPUs (AMD EPYC).", "r²SCAN single point for the elastic constants, 4 runs (3 atoms): from 1 s (4×4×4 k-mesh) to 1 s (432 k-points) on 4 vCPUs (AMD EPYC), summing to 4 s.", "Together these used 2.6 vCPU-minutes."]}}